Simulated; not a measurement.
{"formula": "TbPt2Ge2", "space_group": "P4/nmm", "property": "orbital make-up of the electronic states", "method": {"name": "r²SCAN, with Löwdin's projections of the states", "program": "our DFT code", "known_error": "In our tests on 61 crystals, our DFT code and VASP agreed within 0.05 eV on a centre and 1 point on a share nine times in ten, but another choice of orbitals often changes a share by 10 to 60% of itself, and typically moves a centre by 0.1 eV, or by 0.3 for an early metal's d and 0.7 for a metal's p."}, "notes": ["Our DFT code projects the states on free atoms' orbitals, made orthogonal by Löwdin's method, and our own script averages over energy, so counts and shares are approximate.", "A shell's centre is the mean energy of the middle 80% of its filled states, over all its element's atoms, and its marks are the means around their 10% and 90% points. Its count includes its share of the bonds, so a formally empty shell has one too.", "Energies are from the Fermi level, and states are counted down to −12 eV, or −17 for Tb 5d, Ge 4s and Ge 4p. A shell may have gaps between its marks, so its centre is a mean and needn't be a level. Weight in a distant band can pull a mark far out, and the centre too.", "Densities of states are of both spins, and are converged to about 5%, except beside narrow peaks and in dips. Those at the Fermi level are averaged over about 0.1 eV, so beside a steep edge they take in its tail.", "The rest of the states lies in shells that aren't named, such as most elements' outer s, or in no orbital, as between the atoms. Most metals' empty p shells aren't projected on, so their neighbours' counts and shares take in part of that weight.", "The d shell of Tb is wide enough to take in part of the neighbours' states, so its weight in the filled states and at the Fermi level can be too high.", "These states are calculated without spin–orbit coupling, which would split Pt 5d.", "The remaining notes are on the crystal's structure and ground state.", "Tb is calculated as trivalent, with its 4f electrons held in the core, so their moment and levels are left out. Its PAW file is pslibrary's, regenerated with an added f projector that was set by agreement with VASP.", "The ground state's values with spin–orbit coupling are our DFT code's without it, plus the changes that VASP finds in r²SCAN, since our DFT code can't add it with our PAW files that hold 4f electrons in the core."], "structure": {"origin_choice": 2, "cell": {"a": 4.297, "c": 9.977}, "sites": [["Tb", "2c", 0.25, 0.25, 0.2505], ["Pt", "2a", 0.75, 0.25, 0], ["Pt", "2c", 0.25, 0.25, 0.625], ["Ge", "2b", 0.75, 0.25, 0.5], ["Ge", "2c", 0.25, 0.25, 0.8676]], "relaxed_in": "r²SCAN", "starting_structure": "a calculated one from the Open Quantum Materials Database"}, "values": {"filled_shells": {"Tb 5d": {"electrons_per_atom": 2.1, "centre_eV": -2.83, "lower_mark_eV": -8.3, "upper_mark_eV": -0.4}, "Pt 5d": {"electrons_per_atom": 9.0, "centre_eV": -4.17, "lower_mark_eV": -6.2, "upper_mark_eV": -2.0}, "Ge 4s": {"electrons_per_atom": 1.4, "centre_eV": -9.63, "lower_mark_eV": -11.6, "upper_mark_eV": -3.1}, "Ge 4p": {"electrons_per_atom": 2.9, "centre_eV": -4.22, "lower_mark_eV": -7.2, "upper_mark_eV": -0.8}}, "states_at_the_fermi_level_per_eV_per_atom": 0.5, "mean_states_per_eV_per_atom_in_ranges_from_the_fermi_level": {"−1.5 to 0 eV": 0.46, "−0.3 to 0 eV": 0.45, "0 to 0.3 eV": 0.45, "0 to 1.5 eV": 0.34}, "shares_at_the_fermi_level_percent": {"Pt 5d": 30, "Tb 5d": 29, "Ge 4p": 27, "Ge 4s": 7, "the rest": 7}, "states_at_the_fermi_level_per_eV_per_atom_of_its_element": {"Tb 5d": 0.72, "Pt 5d": 0.37, "Ge 4s": 0.084, "Ge 4p": 0.34}}, "ground_state": {"method": "r²SCAN", "program": "our DFT code", "energy_above_hull_meV_per_atom": 16, "magnetic_order_without_4f_moments": "none"}, "notes_on_the_results": {"notes": ["Within 1.5 eV of the Fermi level the density of states, per eV and atom and averaged over about 0.1 eV, is highest (0.56) at −0.45 eV. Within 1.5 eV of the Fermi level it is lowest (0.26) at +1.35 eV.", "The remaining notes are on the crystal's structure and ground state.", "The crystal lies 16 meV per atom above another structure of this formula, one built by analogy with a form of LaPt₂Ge₂, in space group P2_1/c."]}, "run_times": {"this_property": ["Our DFT code, r²SCAN single point with density of states (10 atoms, 256 k-points, 1,575-point k-mesh for the density of states): 18 s on 16 vCPUs (AMD EPYC)."]}}